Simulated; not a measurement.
{"formula": "Sc2SbTe", "space_group": "R-3m", "property": "electric field gradients and quadrupole couplings", "method": {"name": "r²SCAN+rVV10", "program": "dft", "known_error": "In our tests on 74 crystals, 83 quadrupole couplings of various elements lay typically 10% from the measured ones, and within 25% four times in five, though small ones can be far off."}, "notes": ["The gradients are for atoms at rest. Vzz is the tensor's principal value of largest size. A coupling is the size of eQVzz/h, for the isotope's tabulated quadrupole moment Q (Stone, IAEA, INDC(NDS)-0833, 2021).", "Spin–orbit coupling is left out, which can move the gradients at and beside Sb and Te. In our tests it moved some heavy elements' by next to nothing, and Bi's in Bi₂Se₃ by over half."], "caution": "Some of these results are doubtful; see the notes after them.", "structure": {"cell": {"a": 4.142, "c": 20.368}, "sites": [["Sc", "6c", 0, 0, 0.2542], ["Sb", "3a", 0, 0, 0], ["Te", "3b", 0, 0, 0.5]], "relaxed_in": "r²SCAN+rVV10", "starting_structure": "a calculated one from the Alexandria database"}, "values": {"sites": {"Sc": {"Vzz_1e21_V_per_m2": 0.14, "asymmetry": 0.0, "isotope": "45Sc", "quadrupole_coupling_size_MHz": 0.732, "highest_NQR_line_MHz": 0.157}, "Sb": {"Vzz_1e21_V_per_m2": 0.44, "asymmetry": 0.0, "Vzz_axis": "along c", "isotope": "121Sb", "quadrupole_coupling_size_MHz": 5.83, "highest_NQR_line_MHz": 1.75}, "Te": {"Vzz_1e21_V_per_m2": -0.15, "asymmetry": 0.0}}}, "ground_state": {"method": "r²SCAN+rVV10", "program": "dft", "energy_above_hull_meV_per_atom": 34, "magnetic_order": "none"}, "notes_on_the_results": {"notes": ["By Löwdin's projections, Sb's p orbital along the axis of Vzz holds 1.39 electrons, and the two across it 1.37 each on average. These counts move charge from anions to cations, so they compare only between sites with like neighbours, and to about 0.03 electron. In our tests an imbalance of under 0.2 electron followed the gradient poorly.", "At Sc and Te, a coarser mesh of k-points may change the gradient by up to a quarter, or by 0.04 × 10²¹ V/m² where it is small.", "The remaining notes are on the crystal's structure and ground state.", "The crystal lies 34 meV per atom above another structure of this formula, one built by analogy with a form of Sc₂CTe, in space group P6_3/mmc."]}, "run_times": {"this_property": ["r²SCAN+rVV10 single point with electric field gradients, 2 runs (4 atoms): 10 s (4,000 k-points) and 26 s (10,976 k-points) on 16 vCPUs (AMD EPYC).", "r²SCAN+rVV10 single point (4 atoms, 2,048 k-points): 30 s on 4 vCPUs (AMD EPYC).", "Together these used 12 vCPU-minutes."]}}